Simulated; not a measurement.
{"formula": "Ba6RhP", "space_group": "R-3", "property": "orbital make-up of the electronic states", "method": {"name": "r²SCAN, with Löwdin's projections of the states", "program": "our DFT code", "known_error": "In our tests on 61 crystals, our DFT code and VASP agreed within 0.05 eV on a centre and 1 point on a share nine times in ten, but another choice of orbitals often changes a share by 10 to 60% of itself, and typically moves a centre by 0.1 eV, or by 0.3 for an early metal's d and 0.7 for a metal's p."}, "notes": ["Our DFT code projects the states on free atoms' orbitals, made orthogonal by Löwdin's method, and our own script averages over energy, so counts and shares are approximate.", "A shell's centre is the mean energy of the middle 80% of its filled states, over all its element's atoms, and its marks are the means around their 10% and 90% points. Its count includes its share of the bonds, so a formally empty shell has one too.", "Energies are from the Fermi level, and states are counted down to −12 eV, or −17 for Ba 5p and P 3p. A shell may have gaps between its marks, so its centre is a mean and needn't be a level. Weight in a distant band can pull a mark far out, and the centre too.", "Densities of states are of both spins, and are converged to about 5%, except beside narrow peaks and in dips. Those at the Fermi level are averaged over about 0.1 eV, so beside a steep edge they take in its tail.", "The rest of the states lies in shells that aren't named, such as most elements' outer s, or in no orbital, as between the atoms. Most metals' empty p shells aren't projected on, so their neighbours' counts and shares take in part of that weight.", "The empty d shell of Ba is projected on for the shares, and not for the counts.", "The d shell of Ba is wide enough to take in part of the neighbours' states, so its weight at the Fermi level can be too high.", "These states are calculated without spin–orbit coupling, which would split Ba 5p."], "caution": "The crystal's structure or ground state is in some doubt; see the notes after the results.", "structure": {"cell": {"a": 7.861, "c": 22.545}, "sites": [["Ba", "18f", 0.0068, 0.3557, 0.7487], ["Rh", "3a", 0, 0, 0], ["P", "3b", 0, 0, 0.5]], "relaxed_in": "r²SCAN", "starting_structure": "a calculated one from the Alexandria database"}, "values": {"filled_shells": {"Ba 5p": {"electrons_per_atom": 6.0, "centre_eV": -14.37, "lower_mark_eV": -14.6, "upper_mark_eV": -14.2}, "Rh 4d": {"electrons_per_atom": 9.1, "centre_eV": -1.73, "lower_mark_eV": -2.0, "upper_mark_eV": -1.4}, "P 3p": {"electrons_per_atom": 5.0, "centre_eV": -1.96, "lower_mark_eV": -2.5, "upper_mark_eV": -1.0}}, "states_at_the_fermi_level_per_eV_per_atom": 0.52, "mean_states_per_eV_per_atom_in_ranges_from_the_fermi_level": {"−1.5 to 0 eV": 0.76, "−0.3 to 0 eV": 0.62, "0 to 0.3 eV": 0.83, "0 to 1.5 eV": 1.32}, "shares_at_the_fermi_level_percent": {"Ba 5d": 68, "P 3p": 4, "Rh 4d": 2, "the rest": 26}, "states_at_the_fermi_level_per_eV_per_atom_of_its_element": {"Ba 5d": 0.47, "Rh 4d": 0.071, "P 3p": 0.19}}, "ground_state": {"method": "r²SCAN", "program": "our DFT code", "energy_above_hull_meV_per_atom": null, "magnetic_order": "antiferromagnetic"}, "notes_on_the_results": {"notes": ["Within 1.5 eV of the Fermi level the density of states, per eV and atom and averaged over about 0.1 eV, is highest (1.71) at +0.85 eV. Within 1.5 eV of the Fermi level it is lowest (0.29) at −1.10 eV.", "The remaining notes are on the crystal's structure and ground state.", "The spin density's absolute value adds up to 2.38 μB per formula unit, and the moments within atomic spheres, without their signs, to 0.09. Before it's relaxed, this state lies 12.3 meV per atom below the one without spin. DFT often gives a metal weak moments that the real one lacks, so this one's may not be real.", "The lowest ferromagnetic state lies 8.0 meV per atom above this one, with the full k-points and before either is relaxed.", "In its magnetic order, a distortion strains the crystal by up to 0.8% and shifts atoms by up to 0.04 Å, which is averaged out in the structure that is given.", "The energy above the hull has no value, since the competing phases weren't searched for spins that no one atom holds, which could lower them too. The crystal's state without spin lies at least 89 meV per atom above the hull, by our list of measured and predicted phases in the same method, and perhaps much more."]}, "run_times": {"this_property": ["Our DFT code, r²SCAN single point with density of states, 4 runs (16 atoms, 60 k-points, 432-point k-mesh for the density of states, spin-polarised): 8.2 to 12 min each on 16 vCPUs (Intel Xeon), summing to 41 min.", "Of these, the runs added for the analysis of the shells (methods run: r²SCAN) used 5.6 vCPU-hours.", "Of these, the runs added for the analysis of the Fermi level (methods run: r²SCAN) used 5.3 vCPU-hours.", "A calculation may also rest on runs that weren't added for it."]}}